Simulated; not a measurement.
{"formula": "SrYCuSe2S", "space_group": "Cmcm", "property": "lattice thermal conductivity", "of": {"temperature_K": 300}, "method": {"name": "the phonons' Boltzmann equation with three-phonon, four-phonon and isotope scattering, and wave-like tunnelling between branches, on forces from r²SCAN", "program": "The DFT code, phono3py 4.13 and FourPhonon 1.3, with our own scripts for the force constants", "known_error": "In our test of r²SCAN near 300 K on 44 crystals that are bonded in three dimensions, it lay typically 13% above single crystals' measured values and 50% above polycrystals', and one in ten was off by a factor of 2."}, "notes": ["Se and S are ordered here on sites with like surroundings, over which a real sample may mix them at random. The conductivity is the ordered model's. Scattering by disorder is left out, so the disordered alloy's may be several times lower, above all where it mixes unlike masses.", "The conductivity is a mean over directions, for the perfect lattice as it is at 0 K, whether or not that survives to this temperature.", "The force constants were fitted to the forces in 118 randomly displaced supercells, with Born charges found by perturbation theory with r²SCAN.", "The strongest bonds set the cubic forces' share, which says little of a loosely held atom.", "The carriers' medians are weighted by the heat that each mode carries, and that of the free path needn't be the product of the other two. These medians follow whichever modes still carry the heat, so more scattering can raise them.", "The carriers' speed along a direction is only its part that way, and the figures that name no direction are of the mean.", "Branches are counted from the lowest at each wavevector.", "The phonons' mesh has 750 wavevectors, and a listed mode's share of the heat is that of all its equivalent wavevectors together. The modes nearest Γ also stand for the longer waves that the mesh misses, so their shares, and those of the lowest frequencies, depend on the mesh.", "Tunnelling between branches is in the conductivity, and is left out of the shares of the heat and of the medians.", "Wavevectors q are in the reciprocal axes of the conventional cell. After ≡ comes the shortest equivalent one.", "The remaining notes are on the crystal's structure and ground state.", "r²SCAN puts Cu's and Ag's filled d levels too high, so such a compound's gap is typically 0.6 to 1.1 eV too narrow, and can close."], "values": {"conductivity_W_per_m_K": 2.1, "conductivity_by_axis_W_per_m_K": {"a": 3.0, "b": 1.5, "c": 1.7}, "isotopically_pure_conductivity_W_per_m_K": 2.1, "conductivity_in_100_nm_grains_W_per_m_K": 1.6, "conductivity_by_axis_within_one_100_nm_grain_W_per_m_K": {"a": 2.4, "b": 0.99, "c": 1.4}, "frequency_below_which_heat_is_carried_in_100_nm_grains_cm-1": {"50%": 57, "90%": 154}, "percent_of_heat_by_the_lowest_three_branches_in_100_nm_grains": 57, "lattice_thermal_diffusivity_mm2_per_s": 1.2, "isochoric_heat_capacity_MJ_per_m3_K": 1.7, "heat_carriers": {"median_free_path_nm": 18, "median_speed_km_per_s": 2.1, "median_lifetime_ps": 9.2, "percent_of_heat_capacity_that_carries_half_the_heat": 1.2}, "heat_carriers_along_the_best_direction": {"median_speed_km_per_s": 1.7, "median_lifetime_ps": 7.4, "percent_of_heat_capacity_that_carries_half_the_heat": 1.1}, "heat_carriers_along_the_worst_direction": {"median_speed_km_per_s": 1.8, "median_lifetime_ps": 16, "percent_of_heat_capacity_that_carries_half_the_heat": 0.22}, "frequency_below_which_heat_is_carried_cm-1": {"50%": 46, "90%": 135}, "percent_of_heat_by_frequency_cm-1": {"0 to 20": 10, "20 to 40": 32, "40 to 60": 24, "60 to 80": 11, "80 to 100": 4, "100 to 120": 6, "120 to 140": 5, "140 to 160": 2, "160 to 180": 1, "180 to 200": 2, "over 200": 4}, "percent_of_heat_by_branch": {"1": 18, "2": 22, "3": 26, "4": 6, "5": 4, "6": 1, "7 to 36": 23}, "modes_that_carry_the_most_heat": [{"branch": 3, "at": "q = (0, 1/5, 0)", "equivalent_wavevectors": 2, "frequency_cm-1": 21, "speed_km_per_s": 4.1, "lifetime_ps": 76, "percent_of_heat": 4.0}, {"branch": 3, "at": "q = (1/15, 0, 0)", "equivalent_wavevectors": 2, "frequency_cm-1": 27, "speed_km_per_s": 4.8, "lifetime_ps": 39, "percent_of_heat": 3.3}, {"branch": 2, "at": "q = (1/15, 1/5, 0)", "equivalent_wavevectors": 4, "frequency_cm-1": 19, "speed_km_per_s": 2.5, "lifetime_ps": 54, "percent_of_heat": 2.0}, {"branch": 3, "at": "q = (1/15, 1/5, 1/5)", "equivalent_wavevectors": 8, "frequency_cm-1": 42, "speed_km_per_s": 3.8, "lifetime_ps": 11, "percent_of_heat": 2.0}, {"branch": 3, "at": "q = (1/15, 1/5, 0)", "equivalent_wavevectors": 4, "frequency_cm-1": 35, "speed_km_per_s": 4.5, "lifetime_ps": 15, "percent_of_heat": 1.9}, {"branch": 3, "at": "q = (1/15, 0, 1/5)", "equivalent_wavevectors": 4, "frequency_cm-1": 37, "speed_km_per_s": 4.1, "lifetime_ps": 16, "percent_of_heat": 1.9}, {"branch": 3, "at": "q = (0, 0, 1/5)", "equivalent_wavevectors": 2, "frequency_cm-1": 29, "speed_km_per_s": 3.9, "lifetime_ps": 24, "percent_of_heat": 1.6}, {"branch": 2, "at": "q = (1/15, 0, 1/5)", "equivalent_wavevectors": 4, "frequency_cm-1": 24, "speed_km_per_s": 2.6, "lifetime_ps": 31, "percent_of_heat": 1.5}], "heat_capacity_weighted_anharmonic_linewidth_percent_of_frequency": 3.5, "cubic_forces_at_classical_thermal_displacements_percent_of_harmonic": 20, "four_phonon_percent_of_heat_carrying_phonons_scattering": 13, "tunnelling_percent_of_conductivity": 7}, "structure": {"cell": {"a": 4.041, "b": 13.399, "c": 10.32}, "sites": [["Sr", "4c", 0, 0.2613, 0.25], ["Y", "4a", 0, 0, 0], ["Cu", "4c", 0, 0.5253, 0.25], ["Se", "8f", 0, 0.3586, 0.5661], ["S", "4c", 0, 0.9294, 0.25]], "relaxed_in": "r²SCAN", "starting_structure": "a calculated one from the Open Quantum Materials Database"}, "ground_state": {"method": "r²SCAN", "program": "dft", "energy_above_hull_meV_per_atom": 0, "magnetic_order": "none"}, "notes_on_the_results": {"notes": ["The conductivity would be 16% higher without four-phonon scattering, and 1% lower in the relaxation-time approximation.", "Our own correction for the longest sound waves, which phono3py's mesh samples poorly, gives 11% of the conductivity.", "The grains' walls are taken to scatter every phonon. The conductivity in grains includes 0.16 W/(m K) of tunnelling, which was calculated again with the walls' scattering added to the modes' widths. The values by axis within one grain include tunnelling.", "Tunnelling isn't calculated again for the mean values without four-phonon scattering and with one isotope of each element, but is held at 0.16 W/(m K).", "By the fitted force constants, the lowest optical mode at Γ is 63 cm⁻¹, with 34% of its kinetic energy on Sr, 32% on Se and 24% on Y; and the lowest mode of the waves that double the cell, at the zone-boundary point q = (1, 0, 0) ≡ (0, 1, 0), is 26 cm⁻¹, moving the atoms mostly along c, with 41% of its kinetic energy on Se, 27% on Sr and 22% on Y. Under 40 cm⁻¹ the fit can be off by tens of cm⁻¹, and can hide a weak instability. A mode can be low because its atoms are heavy, so these shares needn't show which atom is held most loosely.", "A separate calculation of its harmonic spectrum, by frozen waves, found no imaginary mode at its own wavevectors."]}, "run_times": {"this_property": ["Drawing of randomly displaced supercells: 1 s on 4 vCPUs (Intel Xeon).", "r²SCAN single point, 98 runs: from 11 s (36 atoms, 12 k-points) to 87 s (60 atoms, 24 k-points) on 16 vCPUs (AMD EPYC), summing to 36 min.", "r²SCAN single point, 24 runs: from 29 s to 44 s (both of those: 36 atoms, 2×2×2 k-mesh) on 4 vCPUs (AMD EPYC), summing to 16 min.", "r²SCAN DFPT permittivity and Born charges with their ground state (12 atoms, 81 k-points, further k-points of its own for the field's response): 55 s on 16 vCPUs (AMD EPYC).", "phono3py and FourPhonon, phonon Boltzmann transport with three-phonon scattering and randomly sampled four-phonon processes, after a fit of force constants to given forces (12 atoms, 750 three-phonon q-points): 5.3 min on 16 vCPUs (AMD EPYC).", "Together these used 12 vCPU-hours."]}}